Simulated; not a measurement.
{"formula": "Ba2AuBi", "space_group": "Fm-3m", "property": "refractive index and optical absorption", "method": {"name": "r²SCAN+rVV10 by independent particles, moved to HSE06's gap, without excitons, local fields, phonons or spin–orbit coupling", "program": "dft", "known_error": "In our tests on 54 crystals with direct gaps over 1.2 eV, it missed the refractive index measured below the gap by 3% on average, while Abbe numbers were about a quarter too high, and absorption near the edge was often only half the measured."}, "notes": ["The onsets share the error of HSE06's gap. In our tests on 56 compounds of Tl, Pb or Bi, HSE06 without spin–orbit coupling missed the measured gap by 0.5 eV on average, and was usually too wide.", "Coordinates of k are in the reciprocal axes of the conventional cell.", "The remaining notes are on the crystal's structure and ground state.", "Without spin–orbit coupling, the gap in r²SCAN+rVV10 of a compound of Pb, Bi or Po can be far wider than the real one, as it is in PbTe and Bi₂Te₃.", "With spin–orbit coupling a gap in r²SCAN+rVV10 is usually too narrow, so it needn't be nearer the real one than the gap without."], "caution": "Some of these results are doubtful; see the notes after them.", "values": {"refractive_index_at_long_wavelengths": 4.17, "electronic_permittivity": 17.4, "refractive_index_at_589_nm": 3.87, "abbe_number": null, "onset_of_direct_absorption_at_1_per_μm_eV": 1.15, "onset_above_band_gap_eV": 0.41, "onset_of_direct_absorption_at_10_per_μm_eV": 1.18, "direct_absorption_at_589_nm_per_μm": 34, "efficiency_of_an_ideal_solar_cell_0.5_μm_thick_by_direct_absorption_percent": 17.8}, "structure": {"cell": {"a": 8.279}, "sites": [["Ba", "8c", 0.25, 0.25, 0.25], ["Au", "4a", 0, 0, 0], ["Bi", "4b", 0.5, 0.5, 0.5]], "relaxed_in": "r²SCAN+rVV10", "starting_structure": "a calculated one from the Materials Project"}, "ground_state": {"method": "r²SCAN+rVV10", "program": "dft", "energy_above_hull_meV_per_atom": 24, "magnetic_order": "none"}, "notes_on_the_results": {"notes": ["Every transition is moved up by 0.10 eV, which makes the least direct gap 1.15 eV, as in HSE06. The band gap in HSE06 is 0.75 eV, and without phonons nothing is absorbed between the two.", "The transition across r²SCAN+rVV10's least direct gap, at a point near k = (0.44, 0, 0), is allowed: its Kane energy 2|p|²/m is 5.59 eV, as a mean over polarisations.", "Up to 8 eV, the mean ε₂, smoothed, has peaks of 31 at 1.4 eV, 21 at 2.8 eV, 10 at 5.3 eV and 2.2 at 7.8 eV.", "Light of 589 nm lies above the direct gap, so the index there is the real part of a complex one, which we haven't tested and which can change fast with the wavelength. The index rises by 0.4330 from 656 to 486 nm, for an Abbe number of 6.7, which doesn't count, since the crystal absorbs at or near those wavelengths.", "Sunlight (AM1.5G) offers 58.0 mA/cm² above the band gap of 0.75 eV, of which a film 500 nm thick on a mirror, with no reflection at its front, absorbs 42.2 by direct transitions. With only the radiative loss of a perfect absorber with that gap, a film's efficiency would be 17.8%. With so indirect a gap a real film also absorbs with a phonon's help, as silicon does, and could be far more efficient.", "Spin–orbit coupling, which is left out, narrows the least direct gap by 0.29 eV, and may move the onsets by as much. A solar cell's efficiency could be far from this one."]}, "run_times": {"this_property": ["HSE06 single point with band energies (4 atoms, 5×5×5 k-mesh, bands at 5 k-points): 11 s on 16 vCPUs (AMD EPYC).", "r²SCAN+rVV10 single point with independent-particle optics, 2 runs (4 atoms, 6×6×6 k-mesh): 10 s (1 k-point for the optics, 18 empty bands) and 83 s (35 empty bands) on 4 vCPUs (AMD EPYC).", "Together these used 9.1 vCPU-minutes."]}}